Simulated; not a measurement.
{"formula": "Ca5Ni2", "space_group": "C2/c", "property": "plasma frequency and Fermi velocity", "method": {"name": "r²SCAN", "program": "The DFT code and BoltzTraP2 26.3.1", "known_error": "In our tests on 28 metals, its plasma frequencies missed the measured ones by 13% in the median and were mostly too high, most of all in the magnets Fe and FeSn, at 1.7 and 2.6 times the measured."}, "notes": ["BoltzTraP2 interpolated the bands from 3186 irreducible k-points. The sums over the Fermi surface are at 300 K, without spin–orbit coupling. The plasma frequency is Drude's, unscreened. All electrons are taken to have one mean free path λ, which isn't calculated. Correlations that make electrons heavier are left out."], "values": {"plasma_frequency_eV": 2.54, "rms_fermi_velocity_1e5_m_per_s": 3.45, "resistivity_times_mean_free_path_1e-16_ohm_m2": 28.0, "lowest_plasma_frequency_eV": 2.18, "highest_plasma_frequency_eV": 2.84, "resistivity_times_mean_free_path_along_best_axis_1e-16_ohm_m2": 23.7, "resistivity_times_mean_free_path_along_worst_axis_1e-16_ohm_m2": 36.9}, "structure": {"cell": {"a": 16.418, "b": 6.596, "c": 7.478, "beta": 97.11}, "sites": [["Ca", "4e", 0, 0.0697, 0.25], ["Ca", "8f", 0.0921, 0.4005, 0.9145], ["Ca", "8f", 0.2144, 0.0799, 0.3205], ["Ni", "8f", 0.1125, 0.2116, 0.5842]], "relaxed_in": "r²SCAN", "starting_structure": "a calculated one from the Open Quantum Materials Database"}, "ground_state": {"method": "r²SCAN", "program": "dft", "energy_above_hull_meV_per_atom": 59, "magnetic_order": "none"}, "notes_on_the_results": {"notes": ["The plasma frequency is 2.84 eV at 24° from the normal to the ab plane, 2.57 along b and 2.18 along [10−1], with a root mean square of 2.54. On their own k-mesh, these sums have 0.60 states per eV and atom at the Fermi level.", "The resistivity times λ is 23.7 × 10⁻¹⁶ Ω m² at 24° from the normal to the ab plane, 26.4 along b and 36.9 along [10−1], with a harmonic mean of 28.0."]}, "run_times": {"this_property": ["r²SCAN single point with band energies, 11 runs (14 atoms, 120 k-points): from 15 s (bands at 57 k-points) to 55 s (bands at 1,062 k-points) on 16 vCPUs (AMD EPYC), summing to 6.5 min.", "BoltzTraP2, band interpolation and Boltzmann transport, 4 runs (14 atoms, 7 bands): from 3 s (57 irreducible k-points) to 7 s (1,103 irreducible k-points) on 4 vCPUs (AMD EPYC), summing to 17 s.", "BoltzTraP2, band interpolation and Boltzmann transport (14 atoms, 7 bands, 3,186 irreducible k-points): 22 s on 32 vCPUs (Intel Xeon).", "Together these used 1.9 vCPU-hours."]}}